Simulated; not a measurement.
{"formula": "CsSCN", "space_group": "Pnma", "property": "sound speeds, the Debye temperature, and rough estimates of the thermal conductivity", "method": {"name": "Christoffel's equation for sound, starting from the crystal as relaxed in vdW-DF-cx", "program": "VASP 6.6.1", "run_in": "vdW-DF-cx", "by_quantity": ["Debye temperature, longitudinal speed of sound, transverse speed of sound: vdW-DF-cx, from the elastic constants"], "in_general": "The elastic constants, from strained cells in the ground state's own method, give the speeds and the Debye temperature. Cahill's model gives the conductivity of a glass, and Slack's formula a rough one for the crystal, with no scattering calculated and the anharmonicity guessed from Poisson's ratio. In our test on 51 measured crystals, with r²SCAN's elastic constants, Slack's was typically off by a factor of 2.6, either way. The ground state's own program gives the stresses. Our own scripts fit the elastic constants to them, and apply the published formulas."}, "caution": "Some of these results are doubtful; see the notes after them.", "structure": {"cell": {"a": 7.933, "b": 6.223, "c": 8.339}, "sites": [["Cs", "4c", 0.1777, 0.25, 0.1075], ["C", "4c", 0.1703, 0.25, 0.5601], ["N", "4c", 0.2856, 0.25, 0.4688], ["S", "4c", 0.0156, 0.25, 0.6904]], "relaxed_in": "vdW-DF-cx", "starting_structure": "a calculated one from the Materials Project"}, "values": {"longitudinal_sound_speed_of_a_polycrystal_in_km/s": 2.51, "shear_sound_speed_of_a_polycrystal_in_km/s": 1.27, "Debye_mean_of_the_sound_speeds_in_km/s": 1.37, "highest_sound_speed_in_any_direction_in_km/s": 3.06, "lowest_sound_speed_in_any_direction_in_km/s": 0.82, "acoustic_impedance_of_a_polycrystal_in_MRayl": 7.7, "Debye_temperature_from_the_elastic_constants_in_K": 138, "least_lattice_thermal_conductivity_at_300_K_by_Cahill's_model_in_W/(m_K)": 0.32, "lattice_thermal_conductivity_at_300_K_by_Slack's_formula_in_W/(m_K)": 0.2}, "notes_on_the_results": {"notes": ["Sound, from the elastic constants by VASP's vdW-DF-cx: in a polycrystal 2.51 km/s lengthwise and 1.27 in shear, from a bulk modulus of 12.8 GPa, a shear modulus of 5.0 GPa and a density of 3.08 g/cm³. Its acoustic impedance is 7.7 MRayl.", "The three waves' speeds in km/s are 2.40, 1.70 and 1.06 along a; 2.77, 1.06 and 0.82 along b; 3.01, 1.70 and 0.82 along c. Over all directions they range from 0.82 to 3.06.", "Debye temperature: 138 K, from a mean speed of 1.37 km/s, which is over the single crystal's directions and weights the slowest waves most.", "Cahill's model gives 0.32 W/(m K) at 300 K for the conductivity that its lattice would have as a glass, which is roughly the least that it could have.", "Slack's formula gives 0.15 W/(m K) at 300 K, for 16 atoms in the primitive cell and a Grüneisen parameter of 1.96, which is only guessed from Poisson's ratio, 0.33. No scattering of phonons was calculated. That is under the value for a glass, so one of the two estimates has failed here."]}, "run_times": {"this_calculation": ["The learned potential PET-OMat, finite-difference Hessian to precondition DFT's relaxation, 7 runs (16 atoms): 9 to 15 s each on 4 vCPUs (Intel Xeon), summing to 77 s.", "VASP, vdW-DF-cx relaxation in a fixed cell for the elastic constants, 7 runs (16 atoms, 48 k-points): from 1.8 min (2 steps) to 5.3 min (5 steps) on 32 vCPUs, summing to 27 min.", "Together these used 14 vCPU-hours."]}}